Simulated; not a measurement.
{"formula": "Sr4GeSe5", "space_group": "I4", "property": "band gap under pressure", "method": {"name": "r²SCAN+rVV10, from cells of slightly less and more volume with the shape and atoms relaxed, at 0 K", "program": "dft", "known_error": "In our tests of r²SCAN on nine mostly stiff crystals without moments, the gap's dE/d ln V was on average 1.0 eV from the measured one and its dE/dP 7 meV per GPa, though a soft crystal's error per GPa can be many times that."}, "notes": ["The remaining notes are on the crystal's structure and ground state.", "The gap in r²SCAN+rVV10 is typically 20 to 30% too narrow, by our tests."], "structure": {"cell": {"a": 9.719, "c": 6.2}, "sites": [["Sr", "8c", 0.0997, 0.3, 0], ["Ge", "2a", 0, 0, 0.4629], ["Se", "2a", 0, 0, 0.056], ["Se", "8c", 0.0968, 0.2913, 0.4988]], "relaxed_in": "r²SCAN+rVV10", "starting_structure": "a calculated one from the Alexandria database"}, "values": {"gap_slope_with_pressure_meV_per_GPa": -62.9, "gap_slope_with_log_volume_eV": 2.81, "least_direct_gap_slope_with_log_volume_eV": 2.3, "hydrostatic_bulk_modulus_GPa": 44.7}, "ground_state": {"method": "r²SCAN+rVV10", "program": "dft", "energy_above_hull_meV_per_atom": 57, "band_gap_eV": 2.65, "magnetic_order": "none"}, "notes_on_the_results": {"notes": ["With 2% less and more volume (steps of 0.02 in ln V), and the shape and atoms relaxed, the pressure changes by +0.94 and −0.85 GPa, which is a bulk modulus of 44.7 GPa. Each 1% of volume changes a by 0.32% and c by 0.35%.", "The r²SCAN+rVV10 gap changes by −58 meV when squeezed and by +54 meV when stretched, so dE/d ln V is 2.81 eV and dE/dP is −62.9 meV per GPa.", "The least direct gap changes by −48 meV when squeezed and by +44 meV when stretched, so its dE/d ln V is 2.30 eV and its dE/dP is −51.5 meV per GPa."]}, "run_times": {"this_property": ["r²SCAN+rVV10 relaxation in a fixed cell, 5 runs (10 atoms, 160 k-points): from 14 s (2 steps) to 18 s (4 steps) on 16 vCPUs (AMD EPYC), summing to 83 s.", "r²SCAN+rVV10 single point with band energies, 3 runs (10 atoms, 32 k-points, bands at 40 k-points): 25 to 28 s each on 4 vCPUs (AMD EPYC), summing to 79 s.", "Together these used 27 vCPU-minutes."]}}